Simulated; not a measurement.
{"step": "SiH3SiH2SiH2* → SiH2SiH2* + SiH3*", "face": "CsCl-type RuSi(110)", "about": "Part of a network of reactions for the thermal atomic layer deposition of RuSi on itself. The slab was cut from the crystal at rev-vdW-DF2's lattice (a = 2.931 Å), and is 6.3 Å thick, with its lowest 50% of atoms held and Ru and Si outermost. In rev-vdW-DF2 it had the lowest surface energy of 8 endings of 5 low-index faces that aren't polar, each in its smallest cell, at chemical potentials midway between those of the film's equilibria with its two neighbouring solids. In rev-vdW-DF2's tests of this slab with Cl, CO and an adatom, a finer k-mesh than the energies' moved an energy of adsorption by up to 0.03 eV (1.5%), a wider cell (where the site was the same) by 0.02 eV (1.1%), and more held layers by 0.04 eV (2.2%), where the percentages are of those energies' mean size. The film is taken to be this form of the crystal, though it may grow in another, or be amorphous.", "method": "Plane-wave PAW DFT in our DFT code. rev-vdW-DF2 made the structures and vibrations, from starts that learned potentials proposed, and r²SCAN+rVV10, optB88-vdW and RPBE are single points on those structures. optB88-vdW is close kin to rev-vdW-DF2, so their agreement shows little, and RPBE has no dispersion, so it binds large fragments too weakly. A star marks what is adsorbed. Each fragment is alone in its cell on a clean face, where a film that grows is crowded and rough. Energies are electronic, with no zero-point energy unless they say so. The slab is Ru32Si32, with its lowest 32 atoms held, in a cell of 0.97 nm² by 22.5 Å, with a dipole correction. Its k-mesh is 2×2 shifted for structures and 3×3 for energies, which are extrapolated from a Gaussian smearing of 0.2 eV. Each energy had a search for lower electronic states. rev-vdW-DF2's also tested for a magnet, and the other methods have spin only where it found one. Wavenumbers are with the slab held still, so by the reduced mass the stretch of a bond to one of its atoms is too low, by up to about half where that atom is much the lighter. Reactants and products are each at their lowest found, and apart, from runs that aren't among those timed here. Atoms count as bonded within 1.22 times the sum of their covalent radii plus 0.1 Å, and hollows of different stacking aren't told apart.", "search": "The learned potential PET-MAD began 36 scans and 80 guesses with the bonds half made, and refined the lowest, which it also tried at 24 other places. Another learned potential climbed from 32 copies of the lowest tops. DFT tried 2 of the lowest paths, and a lower one may exist. Moves between sites and conformers are taken to be faster than the step. One calculator jumped between all these structures, which is the likely cause of any warning on its trajectory's energy.", "known_errors": ["Against 15 barriers of small molecules on Ru, Rh, Ir and NiAl, derived from measurements (three are those of functionals that match molecular beams, one of them RPBE), the mean absolute error was 0.41 eV (46% of the mean size) in rev-vdW-DF2, 0.50 (55%) in r²SCAN+rVV10, 0.35 (39%) in optB88-vdW and 0.16 (18%) in RPBE. On average rev-vdW-DF2 put the 7 from the gas 0.56 eV (77%) too low, the 5 splittings on the surface 0.29 eV (31%) too low and the 3 recombinations 0.28 eV (22%) too high. In rev-vdW-DF2, 29 differences between them of over 0.2 eV (0.87 on average) were 58% off, and 86% had the right sign. So rev-vdW-DF2 missed our pass mark (0.2 eV and 25%, with differences under 50% off and 85% right in sign). RPBE met it. Trends between faces are barely tested. No measured case had a halogen, a precursor or a large ligand, or was on Mo or a silicide.", "A random 162 steps were searched again on PET-MAD alone, about three times as hard and from another seed. In rev-vdW-DF2 its top was over 0.1 eV lower (about 14% of a typical barrier) in 24, and that much higher in 11. Only 10 of the lower ones were converged saddles that lead to the products, and those were at most 0.5 eV lower.", "As a test of the program alone, VASP made r²SCAN+rVV10 single points on the same structures for 1099 steps of smaller fragments without spin. Its barriers differed from our DFT code's by a mean 0.004 eV (0.6% of their mean size), and by at most 0.03."], "outcome": "The top is a saddle that was converged on DFT's forces, with a negative curvature along its mode. DFT relaxations from its two sides gave the structures before and after it. Those could stop at 0.05 eV/Å, so either may be a shelf and no true minimum. The Si–Si distance is already 2.95 Å in the minimum before this saddle, which is past what counts as a bond. ", "top_above_the_reactants_eV": {"rev-vdW-DF2": 1.14, "r²SCAN+rVV10": 1.09, "optB88-vdW": 1.23, "RPBE": 1.2, "range": "0.14 eV, 12% of their mean size (0.14 eV without RPBE)"}, "reaction_energy_eV": {"rev-vdW-DF2": 0.06, "r²SCAN+rVV10": 0.12, "optB88-vdW": 0.03, "RPBE": 0.02, "range": "0.10 eV, of values near zero (0.09 eV without RPBE)", "signs": "too near zero to tell"}, "rates": {"about": "By transition-state theory, at kT/h over the highest in free energy of the top and the two sides, with no tunnelling, diffusion or count of equivalent paths. Where two fragments meet, a constant is per site, and is to be multiplied by both coverages. The adsorbate's atoms vibrate harmonically on a rigid slab, with imaginary modes and those under 50 cm⁻¹ raised to that, which understates the entropy of what is loosely bound.", "°C": [200, 300, 400], "forward": {"rev-vdW-DF2_zero_point_change_to_the_top_eV": -0.09, "rev-vdW-DF2_prefactor_over_the_top_at_300_°C_per_s": "1.3e+12", "log10_rate_constant_per_s": {"rev-vdW-DF2": [0.9, 2.9, 4.2], "r²SCAN+rVV10": [1.4, 3.3, 4.7], "optB88-vdW": [-0.1, 2.1, 3.6], "RPBE": [0.3, 2.4, 3.8], "range": [1.5, 1.2, 1.1], "range_without_RPBE": [1.5, 1.2, 1.1]}}, "backward": {"rev-vdW-DF2_zero_point_change_to_the_top_eV": -0.07, "rev-vdW-DF2_prefactor_over_the_top_at_300_°C_per_s": "1.0e+12", "log10_rate_constant_per_s": {"rev-vdW-DF2": [1.2, 3.1, 4.4], "r²SCAN+rVV10": [2.4, 4.1, 5.2], "optB88-vdW": [-0.1, 2.0, 3.5], "RPBE": [0.2, 2.2, 3.7], "range": [2.5, 2.1, 1.7], "range_without_RPBE": [2.5, 2.1, 1.7]}}}, "in_rev-vdW-DF2": {"apart": {"SiH3SiH2SiH2*": "Si to 2 Ru (×3); H to 1 Ru", "SiH2SiH2*": "Si to 2 Ru and 1 Si; Si to 2 Ru", "SiH3*": "Si to 2 Ru; H to 1 Ru"}, "along_the_path": {"before": {"eV_against_the_top_on_the_structures_mesh": -1.02, "parting_Si4–Si7_Å": 2.95, "bonded": "Si to 2 Ru and 1 Si (×2); H to 1 Ru (×3); Si to 2 Ru"}, "top": {"eV_against_the_top_on_the_structures_mesh": 0.0, "parting_Si4–Si7_Å": 4.24, "bonded": "Si to 2 Ru and 1 Si (×2); H to 1 Ru (×3); Si to 1 Ru and 1 Si"}, "after": {"eV_against_the_top_on_the_structures_mesh": -0.22, "parting_Si4–Si7_Å": 5.08, "bonded": "Si to 2 Ru and 1 Si (×2); H to 1 Ru (×3); Si to 2 Ru and 2 Si"}}, "at_the_top": {"bonds_to_the_slab_Å": {"Si1–Ru(s)": [2.46, 2.63], "Si1–Si(s)": [2.5], "H3–Ru(s)": [1.78], "Si4–Ru(s)": [2.46, 2.65], "Si4–Si(s)": [2.53], "H6–Ru(s)": [1.78], "Si7–Si(s)": [2.41], "Si7–Ru(s)": [2.46], "H9–Ru(s)": [1.72]}, "own_bonds_Å": {"Si1–H2": 1.5, "Si1–H3": 1.7, "Si1–Si4": 2.48, "Si4–H5": 1.5, "Si4–H6": 1.7, "Si7–H8": 1.5, "Si7–H9": 1.75, "Si7–H10": 1.49}, "bader_charge_e": 0.15, "bader_charges_e": {"Si1": 1.11, "Si4": 1.13, "Si7": 1.74}, "work_function_eV": {"clean": 5.14, "with_it": 4.62}, "d_band_centre_of_the_bonded_atoms_when_clean_eV": -1.33, "largest_move_of_a_slab_atom_Å": 0.3, "wavenumbers_cm-1": "65 149 163 173 199 255 281 318 338 399 420 431 491 501 507 559 577 579 618 913 938 1160 1169 1399 1421 1585 2063 2074 2115 2138", "structure_Å": "Si1 0.00 0.00 1.90; H2 -0.37 0.57 3.24; H3 -1.38 -0.98 1.76; Si4 1.83 -1.67 1.88; H5 2.24 -2.16 3.25; H6 3.14 -0.61 1.71; Si7 1.40 -5.89 2.01; H8 1.30 -7.17 2.77; H9 -0.27 -5.44 1.71; H10 1.73 -4.80 2.98; Si(s) 0.90 -0.80 -0.30; Ru(s) 0.07 1.52 -0.04; Ru(s) -1.68 -0.76 0.02; Ru(s) 1.74 -3.11 -0.10; Ru(s) 3.45 -0.82 -0.03; Si(s) 2.70 -5.56 0.01; Ru(s) 0.00 -5.57 0.01"}}, "notes": ["Past the top further bonds part, to give SiH2SiH2* + SiH2* + H*, so the path doesn't end at the equation's products, and any backward rate follows only from detailed balance."], "doubts": ["Some of these results are doubtful; see the notes after them."], "notes_on_the_results": {"doubts": ["On a rigid slab the saddle has no imaginary mode, so its lowest one is left out of the rates."]}, "run_times": ["a search for a fragment's poses with the learned potential PET-MAD (74 atoms): 651 s on 16 vCPUs (AMD EPYC).", "a search for a step's saddles with the learned potential PET-MAD (74 atoms): 1,829 s on 16 vCPUs (Intel Xeon).", "rev-vdW-DF2 search for a saddle and its ends in our DFT code, with the learned potential PET-MAD choosing the steps, 3 runs (74 atoms): 124 to 616 s each on 16 vCPUs (AMD EPYC).", "rev-vdW-DF2 relaxation of a slab in our DFT code (64 atoms): 22 s on 16 vCPUs (AMD EPYC).", "rev-vdW-DF2 single point on a slab in our DFT code, with a search for lower electronic states, 3 runs (64 to 74 atoms): 13 to 204 s each on 16 vCPUs (AMD EPYC).", "r²SCAN+rVV10 single point on a slab in our DFT code, with a search for lower electronic states, 2 runs (64 to 74 atoms): 57 to 108 s each on 16 vCPUs (AMD EPYC).", "optB88-vdW single point on a slab in our DFT code, with a search for lower electronic states, 2 runs (64 to 74 atoms): 25 to 33 s each on 16 vCPUs (AMD EPYC).", "RPBE single point on a slab in our DFT code, with a search for lower electronic states, 2 runs (64 to 74 atoms): 15 to 26 s each on 16 vCPUs (AMD EPYC).", "searches for saddles and their ends with a learned potential, and not DFT (74 atoms): 26 s on one shared H100.", "rev-vdW-DF2 force constants of an adsorbate by finite differences in our DFT code, 2 runs (74 atoms): 299 to 304 s each on 16 vCPUs (AMD EPYC)."]}